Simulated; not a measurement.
{"material": "amorphous SiO₂/largely crystalline HfO₂ with an oxide layer of 50% Be and 50% Ge", "family": "dipole layers between amorphous silica and largely crystalline hafnia", "design": {"dopant": "Be", "codopant": "Ge", "share": 50}, "added_cations_1e14_per_cm2": {"Be": 3.63, "Ge": 3.63}, "method": "Learned potentials made this structure. NEP89 quenched the two films, and PET-MAD relaxed them, and then, with every mass set to 25 u, melted the middle of the stack at 5000 K, held it at 3200 K for 4.5 ps, cooled it to 1400 K in 9 ps and then to 100 K, and relaxed it. r²SCAN at 500 eV (PAW, Γ point, dipole correction) then relaxed it for up to 12 steps, towards 0.12 eV/Å. Atoms tagged 0 stayed where the potentials put them, and those tagged 2 moved as one body. The undoped stacks' and crystalline oxides' values were calculated beforehand in the DFT code, with the same PAW files. A threshold shift is the vacuum step of a blank, which is the same stack with a layer of HfO₂, less this stack's.", "check_against_measurements": "This method missed its check: for six elements, differences between mean shifts were 0.32 V off, where 0.25 was allowed and predicting no change gives 0.44. That supports a large change's direction, and not its size. The other quantities are unchecked. No measured shift was compared for Be. No measured shift was compared for Ge.", "limits": "There is no silicon channel, gate metal or fixed charge, and the layer was put at the interface by hand. The potentials have no explicit long-range electrostatics. PET-MAD's energies favour large dipoles more than r²SCAN's do, so it probably exaggerates differences between layers. The slab's free faces can set its gap. The melt's height is fixed by an assumed volume for each oxide, which the added thickness mostly repeats.", "note": "This is one small glass. Its step scatters from glass to glass by 0.6 to 1.2 V, depending on the layer, so only the mean of many is a prediction. A state's shares are as the DFT code divides it among the atoms, and another division would give other shares.", "zero_of_the_shifts": "The blank only adds HfO₂ to HfO₂, which should shift nothing, yet its vacuum step lies 0.26 ± 0.05 V from that of the stack with no layer, for an unknown cause. So the zero of these shifts is unsure by about that much, and those from the blank were mostly more negative than the measured ones.", "threshold_shift_of_all_cells_V": {"mean": 0.158, "standard_error": 0.072, "cells": 126, "mean_from_the_stack_with_no_layer": 0.423}, "r2SCAN": {"vacuum_step_hafnia_less_silica_eV": -2.861, "slab_gap_eV": 3.442, "highest_filled_state_shares": {"O": 0.95, "Si": 0.03, "Hf": 0.0, "Be": 0.02, "Ge": 0.0}, "lowest_empty_state_shares": {"O": 0.52, "Si": 0.01, "Hf": 0.29, "Be": 0.0, "Ge": 0.19}, "threshold_shift_V": 1.02, "largest_force_left_eV_per_angstrom": 0.131, "dopants": {"Be": {"effective_coordination_number": 3.08, "oxygen_bond_angstrom": 1.567, "share_of_its_oxygens_on_Si": 0.5, "share_of_its_oxygens_on_Hf": 0.5}, "Ge": {"effective_coordination_number": 4.1, "oxygen_bond_angstrom": 1.779, "share_of_its_oxygens_on_Si": 0.31, "share_of_its_oxygens_on_Hf": 0.38}}, "Si_O_Si_bridges": 42, "oxygens_on_one_Si": 12, "O_O_bonds": 0}, "structure_from_the_learned_potentials": {"cell_angstrom": [10.5, 10.5, 29.0], "elements": "O Si O Si O O Si Si O Si O Si O O O O Si O O O O Si Si O O O Si O O O O O Si O O O O Si O O O O Si O O Si Si Si O O O Si O O Si O O O O O O Si Si O O O O O Si Si Si Si O Hf O O Hf O O O Hf Hf O O O Hf O Hf O Hf O O Hf O O O O Hf O O O O O Hf Hf O O Hf Hf O O Hf Hf O Hf O O Hf O O O O O O O O Hf O Hf O Hf O O O O O O Hf O O O Hf Hf Hf O O Be O Ge O O O Ge Be Be O O O O O Be Ge O Ge", "tags": "00111000011111000101011110011001010101110110101111110011011000000000001111222222211212111121222212111111212122222222212111122221112212121111211111111111111111111111", "positions_angstrom": [[10.264, 2.8, 5.741], [2.263, 7.018, 7.286], [4.054, 4.229, 10.562], [8.53, 1.646, 15.872], [3.872, 8.172, 10.836], [3.798, 2.827, 8.53], [10.419, 5.594, 7.781], [8.931, 3.667, 6.25], [3.517, 6.931, 6.282], [3.342, 5.046, 11.762], [5.525, 1.955, 10.133], [4.079, 2.684, 10.107], [8.493, 1.723, 12.578], [6.181, 7.84, 11.972], [2.628, 7.058, 8.866], [5.298, 7.05, 8.106], [6.586, 6.3, 8.698], [7.715, 0.317, 16.236], [7.691, 7.498, 8.764], [9.064, 6.408, 10.954], [1.378, 5.684, 7.102], [0.906, 1.583, 14.956], [4.099, 8.297, 14.846], [9.126, 2.591, 10.23], [1.663, 0.35, 15.661], [4.754, 1.205, 6.589], [3.985, 2.627, 6.926], [7.696, 0.458, 10.343], [1.43, 1.797, 13.429], [5.816, 10.239, 8.56], [1.142, 0.468, 6.371], [2.816, 7.266, 15.004], [9.658, 3.0, 8.811], [4.178, 8.953, 13.373], [2.437, 2.69, 6.378], [8.126, 7.799, 16.118], [10.167, 6.987, 8.558], [6.043, 6.233, 11.786], [3.004, 1.955, 11.122], [4.073, 1.958, 13.556], [7.506, 3.908, 5.464], [1.319, 8.553, 10.87], [6.116, 0.441, 10.039], [3.308, 9.922, 7.681], [9.818, 1.244, 14.98], [5.055, 7.336, 6.519], [0.309, 9.637, 10.188], [9.052, 7.4, 9.662], [6.291, 5.823, 10.228], [5.364, 10.204, 11.275], [9.387, 8.896, 10.055], [2.784, 2.37, 12.718], [1.452, 8.335, 6.777], [1.031, 9.946, 8.778], [2.477, 7.506, 10.42], [10.335, 0.439, 11.022], [5.306, 8.948, 6.296], [2.256, 6.134, 11.257], [4.601, 5.832, 12.414], [5.923, 6.235, 5.654], [10.247, 4.506, 8.963], [1.723, 9.815, 7.356], [6.281, 4.722, 6.225], [6.855, 5.044, 7.714], [4.933, 3.802, 6.297], [8.547, 2.899, 7.633], [9.44, 5.187, 6.56], [0.447, 2.175, 8.226], [0.943, 2.064, 6.657], [4.836, 10.209, 7.254], [4.886, 8.82, 11.9], [8.896, 1.254, 11.126], [0.322, 8.232, 16.267], [0.876, 9.394, 18.067], [0.69, 6.361, 23.473], [0.684, 8.803, 23.535], [9.439, 2.415, 23.112], [2.435, 6.41, 21.514], [4.185, 6.36, 23.471], [2.436, 1.163, 21.53], [2.435, 7.656, 23.103], [4.512, 3.256, 17.401], [9.45, 4.98, 18.014], [9.436, 9.135, 21.721], [0.588, 7.78, 19.263], [5.938, 2.415, 23.112], [4.192, 10.474, 19.893], [6.037, 1.242, 19.421], [8.247, 7.816, 18.892], [2.387, 6.512, 19.381], [5.933, 6.414, 21.514], [2.042, 5.573, 17.489], [0.689, 4.997, 21.996], [2.436, 3.881, 21.715], [7.687, 8.803, 23.536], [0.687, 3.559, 23.531], [9.59, 10.266, 17.928], [9.436, 7.659, 23.105], [7.754, 10.461, 19.767], [4.186, 7.742, 19.546], [5.918, 10.196, 18.06], [4.39, 2.423, 19.405], [2.572, 3.147, 18.055], [9.502, 6.431, 19.449], [4.186, 10.249, 22.012], [0.76, 0.04, 19.843], [9.439, 6.411, 21.517], [0.719, 3.849, 17.537], [7.688, 10.251, 22.015], [5.938, 3.885, 21.717], [7.688, 1.117, 23.489], [2.437, 2.412, 23.113], [0.686, 10.249, 22.013], [9.44, 3.881, 21.713], [7.69, 4.997, 21.994], [0.69, 1.116, 23.489], [4.185, 8.801, 23.533], [9.442, 1.268, 19.379], [4.188, 1.115, 23.488], [0.532, 2.49, 19.131], [4.051, 5.29, 19.864], [5.814, 4.863, 18.027], [5.217, 3.659, 15.46], [5.938, 9.139, 21.725], [7.69, 3.56, 23.527], [5.937, 1.167, 21.53], [5.936, 7.657, 23.103], [9.443, 4.238, 13.114], [7.733, 9.4, 17.731], [0.998, 2.966, 15.843], [4.186, 4.997, 21.996], [2.436, 9.136, 21.722], [7.617, 5.329, 19.843], [9.438, 1.162, 21.531], [2.599, 0.085, 17.973], [7.685, 6.362, 23.467], [4.018, 9.443, 16.023], [2.505, 1.578, 19.423], [0.805, 5.273, 19.884], [6.321, 2.387, 17.719], [4.186, 3.558, 23.529], [7.674, 3.896, 18.226], [4.198, 9.209, 18.192], [5.725, 6.338, 19.392], [9.022, 2.438, 17.303], [7.806, 2.83, 14.935], [4.508, 2.352, 14.914], [7.126, 5.516, 12.75], [9.634, 7.17, 15.334], [2.484, 7.974, 17.67], [5.927, 7.574, 17.613], [9.307, 7.14, 13.645], [1.698, 6.901, 16.29], [8.654, 2.94, 13.437], [3.11, 0.376, 16.16], [0.282, 5.864, 15.696], [5.448, 7.362, 14.964], [2.609, 4.01, 12.743], [7.319, 5.237, 15.923], [7.836, 2.561, 19.715], [6.704, 3.937, 15.247], [6.586, 6.798, 16.124], [3.993, 1.664, 16.227], [8.869, 5.744, 12.578]]}, "structure_after_r2SCAN": {"cell_angstrom": [10.5, 10.5, 29.0], "elements": "O Si O Si O O Si Si O Si O Si O O O O Si O O O O Si Si O O O Si O O O O O Si O O O O Si O O O O Si O O Si Si Si O O O Si O O Si O O O O O O Si Si O O O O O Si Si Si Si O Hf O O Hf O O O Hf Hf O O O Hf O Hf O Hf O O Hf O O O O Hf O O O O O Hf Hf O O Hf Hf O O Hf Hf O Hf O O Hf O O O O O O O O Hf O Hf O Hf O O O O O O Hf O O O Hf Hf Hf O O Be O Ge O O O Ge Be Be O O O O O Be Ge O Ge", "tags": "00111000011111000101011110011001010101110110101111110011011000000000001111222222211212111121222212111111212122222222212111122221112212121111211111111111111111111111", "positions_angstrom": [[10.264, 2.8, 5.741], [2.263, 7.018, 7.286], [4.204, 4.273, 10.529], [8.998, 1.533, 15.705], [3.999, 8.21, 10.72], [3.798, 2.827, 8.53], [10.419, 5.594, 7.781], [8.931, 3.667, 6.25], [3.517, 6.931, 6.282], [3.531, 5.069, 11.762], [5.726, 2.046, 10.006], [4.26, 2.736, 10.049], [8.581, 1.614, 12.553], [6.361, 7.864, 11.766], [2.628, 7.058, 8.866], [5.298, 7.05, 8.106], [6.586, 6.3, 8.698], [8.25, 0.162, 16.038], [7.691, 7.498, 8.764], [9.124, 6.343, 10.869], [1.378, 5.684, 7.102], [1.37, 1.475, 14.9], [4.648, 8.317, 14.637], [9.182, 2.591, 10.252], [2.059, 0.251, 15.744], [4.754, 1.205, 6.589], [3.985, 2.627, 6.926], [7.819, 0.443, 10.226], [1.994, 1.591, 13.427], [5.816, 10.239, 8.56], [1.142, 0.468, 6.371], [3.545, 7.119, 14.869], [9.658, 3.0, 8.811], [4.442, 9.0, 13.213], [2.437, 2.69, 6.378], [8.785, 7.709, 15.99], [10.167, 6.987, 8.558], [6.224, 6.244, 11.748], [3.27, 1.944, 11.082], [4.595, 2.087, 13.37], [7.506, 3.908, 5.464], [1.424, 8.554, 10.88], [6.238, 0.504, 9.95], [3.308, 9.922, 7.681], [10.286, 1.197, 14.786], [5.055, 7.336, 6.519], [0.375, 9.602, 10.201], [9.062, 7.401, 9.64], [6.389, 5.753, 10.213], [5.499, 10.287, 11.195], [9.451, 8.854, 10.126], [3.201, 2.366, 12.663], [1.452, 8.335, 6.777], [1.031, 9.946, 8.778], [2.583, 7.517, 10.413], [10.43, 0.421, 11.021], [5.306, 8.948, 6.296], [2.432, 6.167, 11.312], [4.795, 5.86, 12.412], [5.923, 6.235, 5.654], [10.247, 4.506, 8.963], [1.723, 9.815, 7.356], [6.281, 4.722, 6.225], [6.855, 5.044, 7.714], [4.933, 3.802, 6.297], [8.547, 2.899, 7.633], [9.44, 5.187, 6.56], [0.447, 2.175, 8.226], [0.943, 2.064, 6.657], [4.836, 10.209, 7.254], [5.074, 8.854, 11.716], [8.986, 1.209, 11.078], [0.993, 8.163, 15.89], [1.528, 9.403, 17.622], [1.35, 6.255, 23.19], [1.344, 8.697, 23.251], [10.099, 2.309, 22.828], [3.095, 6.304, 21.231], [4.845, 6.254, 23.188], [3.096, 1.057, 21.247], [3.095, 7.55, 22.82], [5.102, 3.269, 17.246], [10.036, 4.892, 17.753], [10.096, 9.029, 21.438], [1.042, 7.698, 18.771], [6.598, 2.309, 22.829], [4.856, 10.36, 19.655], [6.647, 1.144, 19.16], [8.494, 7.561, 18.798], [3.097, 6.406, 19.111], [6.593, 6.308, 21.23], [2.754, 5.485, 17.224], [1.348, 4.892, 21.713], [3.096, 3.775, 21.432], [8.347, 8.697, 23.253], [1.347, 3.454, 23.247], [10.174, 10.093, 17.68], [10.096, 7.553, 22.821], [8.389, 10.328, 19.503], [4.868, 7.648, 19.307], [6.539, 10.098, 17.82], [5.005, 2.321, 19.194], [3.177, 3.12, 17.918], [10.097, 6.371, 19.16], [4.846, 10.144, 21.729], [1.413, -0.05, 19.527], [10.099, 6.305, 21.234], [1.357, 3.848, 17.391], [8.348, 10.145, 21.731], [6.598, 3.78, 21.434], [8.348, 1.012, 23.206], [3.097, 2.307, 22.829], [1.346, 10.144, 21.73], [10.1, 3.775, 21.43], [8.35, 4.891, 21.71], [1.35, 1.01, 23.206], [4.844, 8.695, 23.249], [10.064, 1.142, 19.096], [4.848, 1.009, 23.204], [1.117, 2.419, 18.914], [4.707, 5.206, 19.555], [6.516, 4.818, 17.787], [5.716, 3.693, 15.311], [6.598, 9.033, 21.442], [8.35, 3.454, 23.244], [6.597, 1.061, 21.247], [6.596, 7.551, 22.82], [9.64, 4.149, 12.954], [8.322, 9.262, 17.524], [1.518, 2.86, 15.748], [4.846, 4.891, 21.712], [3.095, 9.03, 21.438], [8.279, 5.138, 19.624], [10.097, 1.056, 21.248], [3.299, 0.046, 17.76], [8.345, 6.257, 23.184], [4.525, 9.442, 15.819], [3.102, 1.508, 19.19], [1.441, 5.206, 19.587], [6.888, 2.316, 17.487], [4.846, 3.452, 23.245], [8.295, 3.758, 18.029], [4.836, 9.11, 17.952], [6.503, 6.344, 19.084], [9.553, 2.237, 17.146], [8.247, 2.765, 14.88], [4.999, 2.401, 14.752], [7.323, 5.579, 12.742], [10.251, 7.055, 15.12], [3.098, 7.91, 17.463], [6.433, 7.512, 17.251], [9.736, 7.004, 13.488], [2.334, 6.813, 16.061], [8.928, 2.842, 13.325], [3.641, 0.366, 16.078], [0.913, 5.765, 15.509], [6.127, 7.602, 14.619], [2.863, 3.981, 12.749], [7.857, 5.277, 15.55], [8.434, 2.411, 19.503], [7.194, 3.955, 15.049], [7.167, 6.837, 15.753], [4.482, 1.685, 16.042], [9.065, 5.668, 12.468]]}, "run_times": ["melt and quench of 2 cells with the learned potential PET-MAD, 64 runs (164 atoms): 3,076 to 6,267 s each on 4 vCPUs (AMD EPYC).", "r²SCAN relaxation, 128 runs (164 atoms): 103 to 547 s each on 16 vCPUs (AMD EPYC, Intel Xeon).", "HSE06 single point, 4 runs (164 atoms): 415 to 1,285 s each on 16 vCPUs (AMD EPYC, Intel Xeon)."]}